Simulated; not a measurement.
{"material": "amorphous Hf₄₆La₃₄Al₂₀ oxynitride with 12% N", "family": "amorphous high-κ oxides", "design": {"base": "Hf", "second": "La", "second_percent": 34, "third": "Al", "third_percent": 20, "fourth": null, "fourth_percent": 0, "nitrogen": 12}, "nominal_atomic_percent": {"Al": 7.6, "Hf": 17.48, "La": 12.92, "N": 7.44, "O": 54.57}, "method": "The learned potential PET-MAD-S 1.6 cooled 6 melts of about 100 atoms (starting temperature 4300 to 4500 K) at 94 to 99 K/ps, with its pressure corrected to DFT's, to 45% of their starting temperature, and then to 300 K in a few ps. r²SCAN+rVV10 then relaxed each glass's atoms and volume at 0 K. Springs kept the hot anions from pairing. So fast a quench leaves more disorder than a real glass has, and the composition may really crystallise or unmix. VASP then calculated the cells in r²SCAN+rVV10 at one k-point, without spin. A cell counts as relaxed if no force is over 0.15 eV/Å. A learned potential proposes how the ions follow a strain or a field, and directions in which it slides are pinned. That can leave one cell's modulus a fifth too high. The moduli are Voigt's averages, an upper bound. Neighbours are counted within 1.32 times the cation's usual distance to its three nearest anions, and their means are over the cations. The mean bond length averages each kind of bond's median. The formation energy is from the elements' crystals and molecules, whose runs had their own cutoff and k-meshes, with no correction. The electrons' responses are plain r²SCAN's. The spectrum is of independent electrons on a finer mesh, with the empty bands raised by HSE06's shift. Tauc's line is fitted where α is 30,000 to 200,000 per cm, and no gap is given where it ends well below the cells' lowest transitions. The index is at 633 nm, from ε∞ in a finite field, with that spectrum's dispersion.", "check_against_measurements": {"summary": "Against measurements on dense films and bulk glasses of oxides and oxynitrides, this method's mean error, and its root-mean-square error in a change, were: density 1% low and 5% (45 cases); Young's modulus 18% low and 21% (29 cases); index 1% high and 3% (34 cases); dielectric constant κ 3% low and 37% (76 cases); Tauc gap 13% low and 23% (31 cases, and 1 with no value). Over amorphous materials of all sorts, they were 1% high and 2% for 50 bond lengths, and 1% high and 13% for 53 coordination numbers. No formation energy or thermal conductivity was compared.", "properties": {"density": {"bar": "met", "least_change_taken_as_resolved": "12%"}, "Young's modulus": {"bar": "missed, with an error in a change of 21% (23% among films), against a bar of 11% and 64% for predicting no change", "least_change_taken_as_resolved": "26%"}, "refractive index": {"bar": "missed, with an error in a change of 4.1% among films, against a bar of 3.5% and 19% for predicting no change", "least_change_taken_as_resolved": "7%"}, "dielectric constant κ": {"bar": "missed, with an error in a change of 37% (45% among films), against a bar of 15% and 90% for predicting no change", "least_change_taken_as_resolved": "57%"}, "Tauc gap": {"bar": "missed, with an error in a change of 23%, against a bar of 9% and 39% for predicting no change", "least_change_taken_as_resolved": "26%"}, "mean bond length": {"bar": "missed, with an error in a change of 2.7% among films, against a bar of 2% and 22% for predicting no change", "least_change_taken_as_resolved": "4%"}, "mean coordination number": {"bar": "missed, with an error in a change of 13% (15% among films), against a bar of 10% and 69% for predicting no change", "least_change_taken_as_resolved": "17%"}}}, "known_limit": "In the comparison with measurements, five of nine films with much La or Zr had a calculated κ of 1.6 to 1.8 times the measured one, though two of LaLuO₃ had a third too little. So a rise in κ that comes from adding either may not be real.", "density_g_per_cm3": {"mean": 7.294, "standard_error": 0.093, "cells": 6}, "youngs_modulus_gpa": {"mean": 122.596, "standard_error": 2.886, "cells": 5}, "refractive_index": {"mean": 2.091, "standard_error": 0.02, "cells": 4}, "static_dielectric_constant": {"mean": 20.398, "standard_error": 0.954, "cells": 4}, "tauc_gap_ev": {"mean": 4.233, "standard_error": 0.114, "cells": 4}, "mean_coordination": {"mean": 5.93, "standard_error": 0.098, "cells": 6}, "mean_bond_length_angstrom": {"mean": 2.223, "standard_error": 0.009, "cells": 6}, "formation_energy_ev_per_atom": {"mean": -3.379, "standard_error": 0.01, "cells": 6}, "reuss_lower_bound_on_youngs_modulus_gpa": 115.367, "neighbours": {"Al": {"N": {"number": 0.533, "median_distance_angstrom": 1.831}, "O": {"number": 3.667, "median_distance_angstrom": 1.785}}, "Hf": {"N": {"number": 1.0, "median_distance_angstrom": 2.104}, "O": {"number": 4.79, "median_distance_angstrom": 2.096}}, "La": {"N": {"number": 0.654, "median_distance_angstrom": 2.548}, "O": {"number": 6.462, "median_distance_angstrom": 2.503}}, "N": {"Al": {"number": 0.533, "median_distance_angstrom": 1.831}, "Hf": {"number": 2.333, "median_distance_angstrom": 2.104}, "La": {"number": 1.133, "median_distance_angstrom": 2.548}}, "O": {"Al": {"number": 0.505, "median_distance_angstrom": 1.785}, "Hf": {"number": 1.538, "median_distance_angstrom": 2.096}, "La": {"number": 1.541, "median_distance_angstrom": 2.503}}}, "spectrum": {"note": "Near and below the gap it includes the defect states that so fast a quench leaves.", "photon_energy_ev": [3.2, 3.7, 4.2, 4.7, 5.2, 5.7, 6.2, 6.7, 7.2], "epsilon_2": [0.0, 0.0, 0.024, 0.293, 0.754, 1.636, 2.48, 3.311, 4.247]}, "notes_on_the_results": {"remarks": ["Cell 1 gave no elastic constants. They came out unstable, which this method's noise can cause.", "HSE06's highest filled and lowest empty levels at Γ, which may be a defect's, lie 4.28, 4.48, 4.00, 3.88 eV apart in the cells. It puts the six levels on each side of the gap 0.94 eV further apart, on average, than r²SCAN does.", "Tauc's line is fitted to the cells' mean r²SCAN spectrum of independent electrons, raised by that much, where α is 30,000 to 200,000 cm⁻¹. α first reaches 10,000 cm⁻¹ at 4.55 eV and 100,000 cm⁻¹ at 5.35 eV.", "The cells' own indices are 2.034, 2.121, 2.089, 2.118, and those cells' mean density is 7.282 g/cm³."]}, "run_times": ["melt and quench on the learned potential PET-MAD-S 1.6 (with VASP's single points, to correct its pressure), 6 runs (100 atoms): 7,137 to 9,161 s each on 4 vCPUs (AMD EPYC).", "r²SCAN+rVV10 relaxation in VASP, 6 runs (100 atoms): 423 to 1,418 s each on 16 vCPUs (AMD EPYC, Intel Xeon).", "r²SCAN response to a field in VASP, 4 runs (100 atoms): 1,482 to 2,861 s each on 16 vCPUs (AMD EPYC, Intel Xeon).", "r²SCAN+rVV10 force constants in VASP, 4 runs (100 atoms): 850 to 1,511 s each on 16 vCPUs (AMD EPYC).", "r²SCAN+rVV10 elastic constants in VASP, with no result: 3,236 s on 16 vCPUs (Intel Xeon).", "HSE06 levels in VASP, 4 runs (100 atoms): 376 to 821 s each on 16 vCPUs (AMD EPYC, Intel Xeon).", "r²SCAN optical spectrum in VASP, 4 runs (100 atoms): 814 to 1,515 s each on 16 vCPUs (AMD EPYC).", "r²SCAN+rVV10 elastic constants in VASP, 5 runs (100 atoms): 1,217 to 1,998 s each on 16 vCPUs (AMD EPYC, Intel Xeon)."]}